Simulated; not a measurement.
{"formula": "MoSe2", "space_group": "P6_3/mmc", "property": "relaxed structure and ground state", "method": {"name": "r²SCAN+D4", "program": "dft", "in_general": "The crystal is relaxed with density functional theory in a plane-wave PAW code, using r²SCAN+D4, with spin. That is r²SCAN, a meta-GGA functional, with the D4 correction for dispersion forces. DFT starts from a learned potential's guess (PET-MAD or PET-OMat) where that lies near the starting structure, and from the starting structure too where the guess goes far. A few collinear magnetic orders are tried wherever a moment survives, and the relaxation keeps the starting symmetry unless such an order lowers it. All this is at 0 K, for perfectly ordered crystals, without zero-point energy, spin–orbit coupling or a Hubbard U. D4 adds an attraction between pairs of atoms, whose strength goes by their elements, their numbers of neighbours and their estimated charges, and a term for triples. For many elements the pairs' strength can change abruptly with the number of neighbours, which put steps of up to 40 meV per atom in the energies of their measured crystals as we scaled the cells. Such steps turned up with Be, Na, Mg, K, Ca, Cr, Mn, Fe, Co, Ni, Rb, Sr, Tc, Ru, Pd, In, Sn, Cs, Ba, Eu, Re, Os, Tl and Pb, though seldom with some of them. Smaller ones, of up to about 7 meV per atom, also turned up with some of the other elements, most often Mo and W."}, "values": {"volume_Å3_per_atom": 21.05, "density_g_per_cm3": 6.68, "formation_energy_eV_per_atom": -0.758, "band_gap_eV": 1.0, "least_direct_gap_eV": 1.41, "magnetic_order": "none"}, "structure": {"cell": {"a": 3.334, "c": 13.119}, "sites": [["Mo", "2c", "1/3", "2/3", 0.25], ["Se", "4f", "1/3", "2/3", 0.6244]], "relaxed_in": "r²SCAN+D4", "starting_structure": "a calculated one from the Materials Project", "before_relaxation": {"space_group": "P6_3/mmc", "cell": {"a": 3.322, "c": 13.543}, "sites": [["Mo", "2c", "1/3", "2/3", 0.25], ["Se", "4f", "1/3", "2/3", 0.6278]]}}, "measured": ["Measured at an unlisted temperature: a = 3.288 Å and c = 12.900 Å (James and Lavik, Acta Crystallographica 16, 1183, 1963; COD 2310945). The relaxed volume is 4.6% larger. Only the cell is compared, since that entry's coordinates are uncertain."], "notes_on_the_results": {"notes": ["Relaxed MoSe₂: space group P6_3/mmc, 6 atoms in the primitive cell, 21.05 Å³ per atom, 6.68 g/cm³", "Neighbours: Mo has 6 Se at 2.53 Å and 6 Mo at 3.33 Å [MoSe₆ trigonal prism]. Se has 3 Mo at 2.53 Å.", "The strongest bonds, judged by their lengths, form layers, and the shortest contact between those is Se–Se at 3.79 Å.", "Formation energy: −0.758 eV per atom, from bcc Mo (space group Im-3m) and trigonal Se (space group P3_121).", "Magnetism: no moments survive from a start with parallel spins.", "Band gap (r²SCAN+D4): 1.00 eV, indirect, from Γ to a point near k = (0.18, 0.18, 0). The least direct gap is 1.41 eV, at K. Here k is in the reciprocal axes of the conventional cell."]}, "run_times": {"this_calculation": ["r²SCAN+D4 single point (6 atoms, 98 k-points, spin-polarised): 37 s on 4 vCPUs (Intel Xeon).", "r²SCAN+D4 relaxation, 3 runs (6 atoms): from 3 s (98 k-points, 2 steps) to 36 s (98 k-points, 12 steps) on 4 vCPUs, summing to 65 s.", "r²SCAN+D4 single point with band energies, 3 runs (6 atoms, 243 k-points): from 5 s (bands at 21 k-points) to 6 s (bands at 97 k-points) on 4 vCPUs, summing to 16 s.", "Together these used 7.9 vCPU-minutes."]}}